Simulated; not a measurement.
{"material": "amorphous As₂₉S₇₁", "nominal_atomic_percent": {"As": 29.0, "S": 71.0}, "how_its_cells_were_made": "A learned potential (a NEP) cooled 6 melts of about 100 atoms (starting temperature 1200 K) at 0.7 K/ps, under 0.3 GPa, and another, PET-MAD, annealed them. VASP, in r²SCAN+rVV10 without spin, then relaxed each glass's atoms and volume at 0 K. The melts were cooled under a load, which was chosen to bring six trial glasses near their measured densities. So fast a quench leaves more disorder than a real glass has, and the composition may really crystallise or unmix.", "cell": "Number 3 of 6. One cell's values scatter about the glass's.", "atoms_in_the_cell": {"As": 28, "S": 69}, "structure": {"method": "A learned potential's quench, last relaxed in r²SCAN+rVV10 by our DFT code.", "cubic_cell_side_angstrom": 13.667, "positions_angstrom": {"As": [[12.3, 11.01, 3.83], [12.78, 9.71, 0.73], [8.14, 6.52, 1.64], [10.18, 12.69, 2.26], [5.49, 10.22, 11.63], [4.25, 5.18, 6.91], [2.97, 3.79, 1.01], [9.74, 0.79, 12.2], [5.2, 12.89, 3.55], [4.84, 1.93, 10.52], [10.72, 5.61, 6.71], [13.23, 2.1, 4.01], [1.6, 9.44, 12.51], [9.06, 3.31, 1.96], [7.68, 8.11, 7.8], [5.23, 6.43, 3.5], [2.02, 5.36, 9.71], [9.09, 0.08, 6.78], [2.05, 0.25, 10.05], [8.23, 2.11, 9.51], [0.77, 1.47, 13.03], [11.07, 3.8, 13.3], [12.11, 12.27, 7.41], [10.98, 9.08, 7.99], [2.71, 9.75, 2.48], [13.66, 5.04, 5.63], [8.43, 8.24, 11.25], [2.92, 10.07, 5.64]], "S": [[12.11, 6.78, 5.41], [11.08, 2.35, 1.41], [6.84, 11.45, 3.07], [6.18, 11.13, 8.21], [0.57, 12.8, 6.74], [2.77, 2.28, 2.8], [4.06, 11.18, 1.2], [5.95, 10.49, 1.4], [12.36, 10.17, 6.5], [10.96, 5.74, 10.29], [0.98, 11.05, 0.36], [5.76, 0.99, 2.12], [0.0, 12.94, 10.28], [6.53, 13.5, 12.83], [1.29, 2.16, 10.87], [0.54, 11.04, 9.6], [2.82, 7.41, 9.03], [0.48, 1.14, 7.29], [9.21, 8.46, 1.07], [11.83, 6.55, 8.66], [3.53, 5.01, 11.47], [6.69, 7.26, 12.35], [10.01, 7.99, 12.91], [10.27, 10.32, 9.49], [8.13, 0.4, 4.76], [13.56, 9.7, 10.99], [0.88, 3.6, 0.18], [7.15, 7.62, 3.35], [4.23, 6.83, 1.47], [9.79, 5.36, 2.71], [2.91, 3.92, 8.23], [8.78, 3.88, 13.43], [6.17, 1.41, 8.78], [6.18, 0.03, 5.4], [13.01, 9.05, 2.87], [11.13, 13.56, 5.8], [11.35, 2.33, 11.6], [13.44, 4.28, 3.49], [1.83, 8.03, 5.9], [7.7, 10.43, 11.5], [6.04, 9.48, 6.98], [4.56, 3.24, 5.68], [3.02, 13.01, 11.97], [12.45, 12.56, 2.11], [9.18, 0.13, 10.11], [7.18, 6.3, 6.53], [5.33, 8.01, 11.02], [6.26, 5.18, 8.01], [9.38, 8.65, 6.4], [2.91, 0.77, 13.43], [1.83, 11.23, 4.0], [1.09, 1.17, 2.53], [0.31, 7.91, 13.55], [7.31, 0.32, 1.0], [9.14, 2.27, 7.45], [11.04, 12.63, 12.65], [1.2, 2.17, 5.68], [12.04, 3.78, 6.66], [9.05, 5.39, 10.05], [5.22, 4.23, 10.7], [4.71, 11.06, 9.61], [10.05, 10.85, 3.58], [9.72, 11.68, 0.22], [6.31, 1.84, 12.22], [1.27, 8.14, 7.87], [5.91, 4.33, 2.85], [2.51, 5.81, 1.99], [6.33, 3.59, 4.75], [4.33, 9.3, 4.07]]}}, "density": {"method": "The volume that VASP's r²SCAN+rVV10 gave after the learned potential's quench.", "known_error": "It was about 4% under the measured density in 32 chalcogenide glasses and films.", "g_per_cm3": 2.8}, "thermal_conductivity": {"method": "Calculated by the harmonic theory of Allen and Feldman, in r²SCAN+rVV10 without spin, by our plane-wave PAW DFT code. That relaxed the cell's atoms again at its volume, to 0.003 eV/Å, and found its force constants by perturbation theory, at 300 eV and Γ. They were interpolated to 4×4×4 wavevectors, with the long-ranged forces of the Born charges. A mode's diffusivity sums its couplings to the others by the heat flux, and we gave that sum's delta function a Gaussian's standard deviation of 0.59 meV, which is four spacings of the lower half of the modes. The modes have Bose–Einstein statistics, and the structure is frozen at every temperature. Anharmonicity, the long free paths of sound waves, any electrons' heat and a film's interfaces are left out.", "known_error": "It usually reads low, and it failed its check on changes. For about 35 chalcogenide glasses and films at room temperature, it gave a median of about 0.75 of the measured value, and 0.6 to 1.15 for eight in ten. Most bulk selenides read about 0.7, as did Ge₂Sb₂Te₅, the best-measured film, while one laboratory's films and two Te-rich glasses mostly read high. It followed the changes among bulk Ge–Ga–Se glasses, but among like tellurides it did worse than assuming none. Other temperatures are unchecked, and many such glasses soften or crystallise below 600 K.", "at_300_k_w_per_m_k": 0.165, "along_x_y_and_z_at_300_k_w_per_m_k": [0.145, 0.157, 0.193], "by_temperature_w_per_m_k": {"100 K": 0.14, "150 K": 0.153, "200 K": 0.159, "250 K": 0.163, "300 K": 0.165, "400 K": 0.167, "500 K": 0.168, "600 K": 0.168}}, "dielectric_response": {"method": "Perturbation theory in r²SCAN+rVV10 by our DFT code, on one shifted k-point, with the ions' part from the harmonic modes at Γ. One soft mode can dominate that part in a cell.", "known_error": "These weren't checked against measurements, and defect levels in a quenched cell's gap can inflate them. In 99 chalcogenide cells the electronic constant was a median 6% above that of a method in VASP, and the static one 9%. In this cell, the program warned that the k-points may be too few for this response.", "electronic_dielectric_constant": 6.16, "static_dielectric_constant": 8.53, "mean_born_charges_e": {"As": 1.82, "S": -0.74}}, "run_times": ["r²SCAN+rVV10 relaxation, perturbation theory with a field and Allen–Feldman sums in our DFT code (97 atoms): 509 s on 16 vCPUs (AMD EPYC)."]}